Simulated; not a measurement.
{"formula": "C11H10N2O3S", "space_group": "P-1", "property": "effective masses", "method": {"name": "r²SCAN+rVV10 without spin–orbit coupling or phonons, as the bare bands' conductivity masses, averaged over each edge's carriers at 300 K", "program": "The DFT code and BoltzTraP2 26.3.1"}, "notes": ["A carrier's mass is the harmonic mean over directions.", "The distance to the next band is the least at one k-point, among the states within 0.1 eV of the edge.", "Values are capped at 50 mₑ. A heavier mass is only rough, and the interpolation's noise can make it far too light.", "Coordinates of k are in the reciprocal axes of the conventional cell."], "caution": "Some of these results are doubtful; see the notes after them.", "values": {"electron_mass_mₑ": 2.7, "electron_masses_by_direction_mₑ": {"at 11° from [1−10]": 1.7, "at 14° from the normal to the ab plane": 2.1, "at 13° from [110]": 24}, "electron_density_of_states_mass_mₑ": 3.8, "effective_density_of_conduction_states_at_300_K_per_cm3": 1.9e+20, "conduction_bottom_at": "zone-boundary point k = (0, 0, 0.5)", "distance_to_the_next_conduction_band_eV": 0.26, "hole_mass_mₑ": 8.0, "hole_masses_by_direction_mₑ": {"at 3° from [01−1]": 4.0, "at 13° from [110]": 9.3, "at 10° from [1−1−1]": "over 50"}, "hole_density_of_states_mass_mₑ": 8.1, "effective_density_of_valence_states_at_300_K_per_cm3": 5.7e+20, "valence_top_at": "zone-boundary point k = (0.5, −0.5, 0)", "distance_to_the_next_valence_band_eV": 0.17}, "structure": {"cell": {"a": 8.215, "b": 8.281, "c": 8.752, "alpha": 65.85, "beta": 69.22, "gamma": 86.92}, "sites": [["C", "2i", 0.0271, 0.2598, 0.4962], ["C", "2i", 0.0306, 0.7282, 0.9185], ["C", "2i", 0.041, 0.2427, 0.2243], ["C", "2i", 0.0484, 0.7114, 0.6297], ["C", "2i", 0.1964, 0.1723, 0.211], ["C", "2i", 0.1965, 0.6582, 0.9], ["C", "2i", 0.2105, 0.631, 0.6177], ["C", "2i", 0.2528, 0.1481, 0.6237], ["C", "2i", 0.2701, 0.1321, 0.3465], ["C", "2i", 0.28, 0.6033, 0.7636], ["C", "2i", 0.3081, 0.8521, 0.0466], ["H", "2i", 0.0323, 0.7033, 0.392], ["H", "2i", 0.1653, 0.1816, 0.7301], ["H", "2i", 0.1833, 0.908, 0.0605], ["H", "2i", 0.266, 0.1409, 0.0979], ["H", "2i", 0.2756, 0.0085, 0.6739], ["H", "2i", 0.3808, 0.2245, 0.5629], ["H", "2i", 0.3468, 0.8384, 0.1581], ["H", "2i", 0.4092, 0.9333, 0.918], ["H", "2i", 0.4841, 0.4896, 0.6463], ["H", "2i", 0.4841, 0.5049, 0.8396], ["O", "2i", 0.0536, 0.2338, 0.9548], ["O", "2i", 0.295, 0.5875, 0.4954], ["O", "2i", 0.4014, 0.0557, 0.3517], ["N", "2i", 0.1772, 0.1855, 0.4864], ["N", "2i", 0.4258, 0.5247, 0.7498], ["S", "2i", 0.2828, 0.628, 0.0659]], "relaxed_in": "r²SCAN+rVV10", "starting_structure": "a measured one from the Crystallography Open Database"}, "ground_state": {"method": "r²SCAN+rVV10", "program": "dft", "energy_above_hull_meV_per_atom": 218, "magnetic_order": "none"}, "notes_on_the_results": {"notes": ["Holes, whose edge lies at the zone-boundary point k = (0.5, −0.5, 0): 3.95 mₑ at 3° from [01−1], 9.27 at 13° from [110] and 63 at 10° from [1−1−1], with a harmonic mean of 7.96. Their density-of-states mass, with all bands and valleys, is 8.07 mₑ. At the edge's own wavevector, the next band lies 0.31 eV lower. Among the states within 0.1 eV of the edge, that vertical distance falls to about 0.17 eV.", "The remaining notes are on the crystal's structure and ground state.", "In our tests on crystals of molecules, so narrow a gap in r²SCAN+rVV10 was typically 25 to 40% narrower than HSE06's, which may itself be too narrow."], "on_the_method": {"known_error": "We have no test on crystals of molecules or on bands as narrow as its holes', whose masses depend strongly on the functional, and whose real carriers often hop as small polarons."}}, "run_times": {"this_property": ["r²SCAN+rVV10 single point with band energies, 6 runs (54 atoms, 3×3×3 k-mesh): from 4 s (bands at 1 k-point) to 62 s (bands at 320 k-points) on 16 vCPUs, summing to 3.2 min.", "BoltzTraP2, band interpolation and Boltzmann transport (54 atoms, 4 bands, 541 irreducible k-points): 4 s on 4 vCPUs (AMD EPYC).", "Together these used 52 vCPU-minutes."]}}